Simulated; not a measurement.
{"formula": "K3Ta2AsSe11", "space_group": "Cc", "property": "relaxed structure and ground state", "method": {"name": "r²SCAN", "program": "VASP 6.6.1", "in_general": "The crystal is relaxed with density functional theory in VASP, a plane-wave PAW code, using r²SCAN, a meta-GGA functional, with spin. DFT starts from a learned potential's guess (PET-MAD or PET-OMat) where that lies near the starting structure, and from the starting structure too where the guess goes far. A few collinear magnetic orders are tried wherever a moment survives, and the relaxation keeps the starting symmetry unless such an order lowers it. All this is at 0 K, for perfectly ordered crystals, without zero-point energy, spin–orbit coupling, a Hubbard U or long-range dispersion forces. VASP gives the energies, forces and stresses, and our own optimiser moves the atoms and the cell, with the stress corrected for the finite cutoff."}, "structure": {"cell": {"a": 15.054, "b": 13.191, "c": 10.043, "beta": 100}, "sites": [["K", "4a", 0, 0.0668, 0], ["K", "4a", 0.1171, 0.4148, 0.7583], ["K", "4a", 0.2441, 0.0737, 0.6607], ["Ta", "4a", 0.1993, 0.2284, 0.2745], ["Ta", "4a", 0.3847, 0.293, 0.0906], ["As", "4a", 0.4618, 0.152, 0.8224], ["Se", "4a", 0.0362, 0.1687, 0.6771], ["Se", "4a", 0.089, 0.3066, 0.0755], ["Se", "4a", 0.1178, 0.3478, 0.4265], ["Se", "4a", 0.1304, 0.0774, 0.3304], ["Se", "4a", 0.2061, 0.2018, 0.0174], ["Se", "4a", 0.2998, 0.4612, 0.0269], ["Se", "4a", 0.3066, 0.4044, 0.2505], ["Se", "4a", 0.3293, 0.2508, 0.4826], ["Se", "4a", 0.368, 0.1602, 0.2967], ["Se", "4a", 0.3951, 0.3147, 0.8343], ["Se", "4a", 0.3982, 0.0975, 0.0181]], "relaxed_in": "r²SCAN", "starting_structure": "a measured one from the Crystallography Open Database", "before_relaxation": {"space_group": "Cc", "cell": {"a": 14.924, "b": 12.938, "c": 9.943, "beta": 100.32}, "sites": [["K", "4a", 0, 0.0675, 0], ["K", "4a", 0.1196, 0.4193, 0.7515], ["K", "4a", 0.2468, 0.0768, 0.6657], ["Ta", "4a", 0.2014, 0.2274, 0.272], ["Ta", "4a", 0.3861, 0.2904, 0.0871], ["As", "4a", 0.4651, 0.1494, 0.818], ["Se", "4a", 0.0383, 0.1704, 0.6733], ["Se", "4a", 0.0902, 0.3098, 0.0718], ["Se", "4a", 0.1208, 0.3481, 0.4265], ["Se", "4a", 0.1297, 0.0765, 0.3289], ["Se", "4a", 0.2062, 0.2015, 0.0126], ["Se", "4a", 0.3006, 0.4625, 0.0241], ["Se", "4a", 0.3089, 0.4046, 0.2488], ["Se", "4a", 0.3337, 0.2471, 0.4821], ["Se", "4a", 0.3703, 0.1554, 0.2944], ["Se", "4a", 0.3952, 0.3136, 0.828], ["Se", "4a", 0.4006, 0.0925, 0.0125]]}}, "values": {"volume_Å3_per_atom": 28.88, "density_g_per_cm3": 4.81, "formation_energy_eV_per_atom": -0.855, "cohesive_energy_eV_per_atom": 3.74, "band_gap_eV": 1.48, "least_direct_gap_eV": 1.53, "magnetic_order": "none"}, "measured": ["Measured at an unlisted temperature: a = 14.924 Å, b = 12.938 Å, c = 9.943 Å and β = 100.32° (Do and Kanatzidis, Journal of Alloys and Compounds 381, 41, 2004; COD 1536479). The relaxed volume is 4.0% larger. In the measured cell, the relaxed fractional coordinates put every atom within 0.09 Å of its measured place."], "notes_on_the_results": {"notes": ["Relaxed K₃Ta₂AsSe₁₁: space group Cc, 34 atoms in the primitive cell, 28.88 Å³ per atom, 4.81 g/cm³", "Neighbours: K1 has 10 Se at 3.37 to 3.93 Å [1 more Se at 4.25 Å]. K2 has 10 Se at 3.45 to 4.10 Å and 1 As at 4.02 Å [2 more Se at 4.23 to 4.33 Å]. K3 has 10 Se at 3.29 to 4.12 Å and 1 As at 3.55 Å [2 more Se at 4.53 to 4.55 Å]. Ta1 has 7 Se at 2.36 to 2.86 Å [distorted TaSe₇ pentagonal bipyramid]. Ta2 has 7 Se at 2.35 to 2.92 Å [distorted TaSe₇ pentagonal bipyramid]. As has 3 Se (1 at 2.38, 1 at 2.40 and 1 at 2.44 Å) and 2 K at 3.55 and 4.02 Å. Se1 and Se4 have 1 Ta at 2.35 to 2.36 Å and 4 K at 3.29 to 3.64 Å. Se2 has 1 Se at 2.39 Å, 1 Ta at 2.58 Å (Se–Se–Ta 64°) and 3 K (1 at 3.47, 1 at 3.58 and 1 at 4.10 Å). Se3 has 1 As at 2.40 Å, 1 Ta at 2.64 Å (As–Se–Ta 105°) and 2 K at 3.45 and 3.56 Å. Se5 has 1 Se at 2.39 Å, 2 Ta at 2.62 and 2.92 Å and 4 K (1 at 3.55, 2 at 3.91 and 1 at 4.09 Å). Se6 and Se8 have 1 Se at 2.35 to 2.37 Å, 1 Ta at 2.59 to 2.62 Å (Se–Se–Ta 63 to 64°) and 2 K at 3.33 to 3.55 Å. Se7 and Se9 have 1 Se at 2.35 to 2.37 Å, 2 Ta at 2.60 to 2.86 Å and 2 K at 3.52 to 3.96 Å. Se10 has 1 As at 2.38 Å, 1 Ta at 2.62 Å (As–Se–Ta 93°) and 1 K at 3.93 Å. Se11 has 1 As at 2.44 Å, 1 Ta at 2.70 Å (As–Se–Ta 90°) and 3 K (1 at 3.70, 1 at 3.73 and 1 at 3.93 Å). The shortest Ta–Ta distance is 3.70 Å.", "Formation energy: −0.855 eV per atom, from bcc K (space group Im-3m), bcc Ta (space group Im-3m), black As (space group Cmce, not its usual form) and trigonal Se (space group P3_121).", "Magnetism: no moments survive from a start with parallel spins.", "Band gap (r²SCAN): 1.48 eV, indirect, from a point near k = (0, 0.67, 0) to a point near k = (0.88, 0.05, −0.53). The least direct gap is 1.53 eV, at a point near k = (0.69, 0, 0.42). Here k is in the reciprocal axes of the conventional cell."]}, "run_times": {"this_calculation": ["The learned potential PET-MAD, first guess at the structure, which DFT may not use (34 atoms): 11 s on 4 vCPUs (Intel Xeon).", "VASP, r²SCAN single point, 2 runs (34 atoms): 6.3 min (24 k-points) and 6.6 min (9 k-points, spin-polarised, light settings) on 16 vCPUs.", "The learned potential PET-OMat, finite-difference Hessian to precondition DFT's relaxation (34 atoms): 14 s on 4 vCPUs (Intel Xeon).", "VASP, r²SCAN relaxation (34 atoms, 9 k-points, 5 steps): 15 min on 16 vCPUs (AMD EPYC).", "VASP, r²SCAN single point with band energies (34 atoms, 12 k-points, bands at 116 k-points): 81 min on 16 vCPUs (AMD EPYC).", "Together these used 29 vCPU-hours."]}}